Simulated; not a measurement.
{"formula": "Si3N4", "space_group": "P31c", "property": "point defect", "of": {"defect": "In on Si's site", "site": ["Si", "6c", 0.082, 0.5125, 0]}, "method": {"name": "r²SCAN supercell at one k-point, searched from several starting structures in PBEsol, corrected for its size, and set against HSE06's band edges, with the energies of the states that are stable or nearly so from a larger supercell of 168 atoms", "program": "VASP 6.6.1, with our DFT code for the band edges and the permittivity, and pydefect 0.10.1 for the correction", "known_error": "Twenty-four acceptors' levels were 0.26 eV from measured ones on average, and mostly too deep, and localised holes were up to 0.8 eV too deep; formation energies were 0.5 eV off for Schottky and Frenkel pairs, nearly all in halides, and a like calculation of neutral oxygen vacancies was 0.8 eV off; those tests had no larger supercell, with which 21 acceptors' error fell from 0.22 to 0.16 eV."}, "notes": ["The remaining notes are on the crystal's structure and ground state.", "The gap in r²SCAN is typically 20 to 30% too narrow, by our tests."], "caution": "Some of these results are doubtful; see the notes after them.", "values": {"host_band_gap_eV": 6.13, "stable_charges": [1, 0, -1], "further_charges_may_be_stable": true, "transition_levels": [{"charges": "+1/0", "above_valence_band_eV": null, "below_conduction_band_eV": null}, {"charges": "0/-1", "above_valence_band_eV": 1.0, "below_conduction_band_eV": 5.13, "kind": "hole localised at the defect"}], "formation_energy_with_fermi_level_at_valence_band_top_eV": {"+1": 4.14, "0": 4.53, "-1": 5.53}, "formation_energy_with_fermi_level_in_mid_gap_eV": 2.46, "growth_for_these_energies": {"favours_the_defect": "most", "chemical_potentials_from_elements_at_0_K_eV": {"In": 0.0, "Si": -1.61}, "in_equilibrium_with": ["elemental In", "N₂ gas at 1000 K and 1 bar"]}, "unpaired_electrons": {"+1": 0, "0": 1, "-1": 0}, "capture_of_a_carrier": {"charge_before": 0, "captures": "electron", "zero_phonon_line_eV": 5.13, "relaxation_energy_eV": 0.79, "mean_phonon_energy_meV": 85, "huang_rhys_factor": 9.2, "classical_barrier_to_nonradiative_capture_eV": 5.99, "emission_peak_if_radiative_eV": 4.34, "emission_width_at_300_K_eV": 0.63}}, "structure": {"cell": {"a": 7.752, "c": 5.62}, "sites": [["Si", "6c", 0.082, 0.5125, 0], ["Si", "6c", 0.0863, 0.8329, 0.2921], ["N", "2a", 0, 0, 0.2927], ["N", "2b", "1/3", "2/3", 0.9444], ["N", "6c", 0.0034, 0.6852, 0.0386], ["N", "6c", 0.0455, 0.3902, 0.2727]], "relaxed_in": "r²SCAN", "starting_structure": "a calculated one from the Materials Project"}, "ground_state": {"method": "r²SCAN", "program": "our DFT code", "energy_above_hull_meV_per_atom": 0, "magnetic_order": "none"}, "notes_on_the_results": {"notes": ["Charges from +1 to −1 were calculated, in a supercell of 84 atoms whose images lie 9.6 Å apart. There, at one mean-value k-point, away from Γ, VASP relaxed 36 defect structures with PBEsol, and then, with r²SCAN, the best at each charge that the defect held. A relaxation stops, often at its first step in the second functional, once it is predicted to gain under 4 meV more in the first or 8 meV in the second, and that gain is counted. One that runs out of steps may have up to 50 meV left. The size correction (after Kumagai and Oba) uses a static permittivity of 7.6 to 7.8 by axis. Each of two sites of Si had its own search through the charges. The numbers here are for the site Si1, on which the defect costs least in r²SCAN, to within 0.05 eV, at a charge of 0.", "Aligned by the mean electrostatic potential, HSE06's valence-band top lies 0.70 eV below r²SCAN's, and its conduction-band bottom 0.10 eV above r²SCAN's, whose gap is 5.33 eV with the supercell's settings. Unless it is said below, a deep level stays put while those edges move, so its depth changes by that edge's shift.", "With r²SCAN, VASP also relaxed the states that are stable or nearly so in a larger supercell, of 168 atoms whose images lie 13.4 Å apart, and corrected them likewise. That changed their energies by +0.06 eV at +1, −0.02 eV at 0 with the hole trapped and −0.04 eV at −1. The results include those changes, while the structures, the relaxation that follows a capture and any other state's energy are the first cell's. Counting from the valence-band top, the first cell alone gave (+1/0) unsettled at 0.46 eV; (0/−1) at 1.03 eV.", "The level (+1/0) isn't settled, since if the localised hole comes out too deep, it comes out too near the valence band. The crossing (+1/−1) doesn't depend on that, and lies 0.69 eV above the valence-band top. At the level (0/−1) the hole is localised on a single N (one with 1 In and 2 Si neighbours). Its energy is taken from the orbital that it empties, in the distorted cell with that orbital filled, since r²SCAN would spread it out, and moves with the valence-band top from r²SCAN to HSE06.", "At a charge of −1, it has 4 N at 2.00 to 2.05 Å, where Si had 4 N at 1.74 Å. At a charge of +1, it has 4 N at 2.04 to 2.35 Å, where Si had 4 N at 1.74 Å (of which 1 N is now 4.24 Å away), and lies 1.6 Å off the site, and one N atom has moved 0.9 Å away from the defect's site, and two N have formed a bond of 1.51 Å. At a charge of 0 the defect has the localised hole. 69% of its orbital is on one N. The N's 2 bonds to Si, of 1.68 Å, lengthen by 0.07 Å, and its bond to In, of 2.05 Å, lengthens by 0.08 Å.", "At a charge of 0 the defect can capture an electron from the conduction-band bottom, which frees 5.13 eV. The atoms then move, by 1.6 amu^½ Å in mass-weighted distance, and give 0.79 eV to phonons, so the emission peaks at 4.34 eV. Of that relaxation, 0.23 eV is the correction for the cell's size, mostly for the ions' polarisation beyond it. The motion and its forces are only those within the cell. By the forces that set off that motion, the phonons' mean energy is 85 meV, and so the Huang–Rhys factor is 9.2. That makes the band 0.61 eV wide at half its height in the cold, and 0.63 eV at 300 K. The two states' parabolas cross 6.0 eV up, which is the classical barrier to capture without light. Any error in HSE06's gap passes into these energies. Stiff modes rule the phonons' mean energy, so the Huang–Rhys factor is a lower bound. The electron is taken from its band's edge, though by this method it first traps itself in this crystal, by 0.36 eV, which would lower the zero-phonon line by as much. In our tests in GaN, this method's emission peaks were 0.15 to 0.9 eV too low.", "The levels on the other site are only for information, and are from r²SCAN's energies in the first supercell, counted from HSE06's valence-band top. On Si2 it costs 0.12 eV more in mid-gap, and has (0/−1) at 1.13 eV.", "By this method a hole also traps itself in the perfect crystal, by perhaps 0.29 eV, so no more than the rest of its depth binds it to the defect.", "These numbers aren't settled, and are only for information. Counted from the valence-band top, the runs put the level (+1/0) at 0.38 eV.", "N₂ is taken as no richer than at 1000 K and 1 bar, and all else is at 0 K. With the Fermi level less than 0.61 eV below the conduction-band bottom its energy is below zero, so it would form until it had pushed the Fermi level back. The supercell's shape and volume were held, and the strain around this In reaches its images, so the formation energies may be too high or too low.", "The charge 0 may not be stable, since its hole moves with a band edge that may lie far beyond HSE06's. No charge more negative than −1 was calculated, so any level at which this In takes electrons into its own s shell is missing. This In has no valence electron left to give once the defect's charge is −1, so at +1 the further holes are on the host's atoms. Only the nearest neighbours are listed, so longer bonds may be left out. An element's sites are numbered in the order in which the structure lists them. HSE06 often makes so wide a gap too narrow, by a few tenths of an eV or, in the widest, by over 2 eV, so levels may lie further from one edge or both than is given, and one just inside the true gap may be missed. The edges' error also passes into the formation energies of charged states, and of those with a shallow or localised carrier.", "Another form of this crystal is 3 meV per atom lower, so this one may be unstable to a distortion that this supercell can't hold.", "The functionals r²SCAN and HSE06 agree that this defect can turn positive (a donor level) or negative (an acceptor level), but not on its charges: in r²SCAN it is stable at a charge of +1, 0 and −1; in HSE06 at +1 and −1. A level counts here however deep it is, and needn't dope the crystal. Further charges may be stable in each. No level has a value in two of them. These results aren't independent: the hybrid starts from r²SCAN's structures and spins and tries no other charge, and r²SCAN takes HSE06's band edges. The defect wasn't calculated in DD-RSH-CAM.", "Across a series of dopants on Si's site in this crystal, r²SCAN, HSE06 and DD-RSH-CAM mostly agree on the trend of the levels that all three give as values. Among 11 dopants, 38 pairs of those levels have the same charges and lie at least 5% of the gap apart in some functional, and all three put 37 of these pairs in the same order. That leaves out any level that one of them doesn't settle, on which they may agree less. On whether a dopant can turn positive, negative, both or neither anywhere in the gap, they agree for 6 of the 7 whose stable charges all three give."]}, "run_times": {"this_property": ["Our DFT code, r²SCAN single point (28 atoms, 36 k-points): 8 s on 4 vCPUs (AMD EPYC).", "Our DFT code, HSE06 single point with band energies (28 atoms, 24 k-points, bands at 1 k-point): 51 s on 16 vCPUs (AMD EPYC).", "Our DFT code, r²SCAN single point with band energies (28 atoms, 80 k-points, bands at 4 k-points): 10 s on 4 vCPUs (AMD EPYC).", "Our DFT code, r²SCAN DFPT Γ-point phonons, permittivity and Born charges with their ground state (28 atoms, 36 k-points, further k-points of its own for the field's response): 52 s on 16 vCPUs (AMD EPYC).", "pydefect, finite-size charge corrections, 50 runs: 2 to 4 s each on 4 vCPUs (AMD EPYC), summing to 2.3 min.", "Its runs, timed or not, include those on the perfect crystal, and any on an element, but not those behind its hull of competing phases."]}}